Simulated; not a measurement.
{"formula": "Y4Ga5Ge2", "space_group": "P2/m", "property": "optical response and colour of a metal", "method": {"name": "r²SCAN", "program": "dft", "known_error": "In our tests on 21 metals, its reflectance near 633 nm missed the measured one by 4 percentage points in the median, but by 19 to 28 in copper, TiN and AuAl₂, and in an earlier test by 38 in VN."}, "notes": ["The spectrum is that of independent particles, without local fields or spin–orbit coupling. The free electrons' damping isn't calculated, but taken as 0.1 eV. The transitions between bands are smeared by 0.1 eV, and their lifetimes, which would smooth peaks and dips, are left out.", "A reflectance is a flat surface's at normal incidence, and the colour is that of its mirror reflection in daylight. They and ε are means over polarisations. The film is free-standing and has that mean ε, and the sunlight is AM1.5G. The sphere is far smaller than the wavelength, and a value for a range is a mean over photon energy. The dip is the lowest clear local minimum from 390 to 750 nm, and its place is only rough.", "The lowest plasmon is taken as the first energy at which ε₁ rises through zero with an ε₂ under 2, or under 5 if that zero is sharp. The strongest peak of energy loss can lie far higher. Over 8 eV ε₁ often grazes zero, so the plasmon can be many eV wide, and another zero could have counted. Its energy hasn't been tested against measurement."], "values": {"unscreened_plasma_energy_of_free_electrons_eV": 3.88, "least_unscreened_plasma_energy_over_polarisations_eV": 3.62, "polarisation_of_plasmon_and_onset": "in the direction in which the crystal conducts best", "lowest_plasmon_eV": 14.19, "interband_onset_eV": null, "reflectance_percent": {"450 nm": 50, "550 nm": 48, "633 nm": 51, "650 nm": 51}, "permittivity_at_633_nm": {"ε1": 1.2, "ε2": 17}, "dip_in_reflectance": {"wavelength_nm": 550, "reflectance_percent": 48}, "interband_ε2": {"0.5 eV": 55, "0.75 eV": 41, "1 eV": 32, "1.25 eV": 24, "1.5 eV": 18, "2 eV": 16, "3 eV": 15, "5 eV": 8.7}, "colour_CIELAB": {"L*": 75, "a*": 2, "b*": -2, "C*": 3}, "sunlight_absorbed_by_an_opaque_piece_percent": 44, "daylight_through_a_10_nm_film_percent": 27, "width_of_hyperbolic_range_eV": 0.0, "absorption_of_a_small_sphere_in_water_um2_per_um3": {"400 to 700 nm": 14, "700 to 1350 nm": 6.5}, "mean_interband_ε2_from_800_to_2500_nm": 33}, "structure": {"cell": {"a": 6.951, "b": 4.267, "c": 7.964, "beta": 90.55}, "sites": [["Y", "2m", 0.2539, 0, 0.6106], ["Y", "2m", 0.2765, 0, 0.1336], ["Ga", "1b", 0, 0.5, 0], ["Ga", "2n", 0.0492, 0.5, 0.3404], ["Ga", "2n", 0.3699, 0.5, 0.882], ["Ge", "2n", 0.4134, 0.5, 0.3665]], "relaxed_in": "r²SCAN", "starting_structure": "a calculated one from the Alexandria database"}, "ground_state": {"method": "r²SCAN", "program": "dft", "energy_above_hull_meV_per_atom": 91, "magnetic_order": "none"}, "notes_on_the_results": {"notes": ["The free electrons' plasma energy is 3.88 eV (4.2 at 24° from a, 3.8 at 23° from c and 3.6 along b). The plasmon is given for light polarised in the direction in which the crystal conducts best. That polarisation's ε₁ first rises through zero at 1.62 eV, but with an ε₂ of 16 that is too damped to count as a plasmon. The lowest zero that is sharp, or has little loss, is the plasmon at 14.19 eV.", "For light polarised in the direction in which the crystal conducts best, the ε₂ of the transitions between bands is already over 1 at 0.3 eV, the lowest energy that is looked at, so no onset is given. A clear window, in which it stays under 1 just above the plasmon, is looked for only where the plasmon lies under 5 eV.", "At 633 nm, by axis, ε is −5.0 + 17i along c, 4.2 + 19i along a and 4.2 + 15i along b. Depending on the polarisation, the reflectance runs from 45 to 58%, a contrast of 12 points by the unrounded values.", "The absorption of a small sphere of it in water has no strong, clear peak between 0.5 and 5 eV, but rises to 61 μm² per μm³ by 5 eV. The sphere's plasmon needs ε₁ near −3.5 and a small ε₂.", "From 2.59 eV to 4.64 eV, ε₁ is negative for one polarisation and positive for another, and that is the widest of several such stretches. But to count as hyperbolic it has to be larger in size than ε₂ in both, and no such range is 0.05 eV wide. Within that stretch it comes nearest at 3.12 eV, where ε is −4.7 + 17i at 36° from a and 3.9 + 12i along b."]}, "run_times": {"this_property": ["r²SCAN single point with independent-particle optics (11 atoms, 240 k-points, 60-point k-mesh for the optics, 158 bands, k·p interpolation between the k-points): 21 s on 16 vCPUs (AMD EPYC)."]}}